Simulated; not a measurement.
{"formula": "CuNb2O6", "space_group": "C2", "property": "magnetic ground state among collinear orders", "method": {"name": "r²SCAN", "program": "dft", "known_error": "On insulators without a U in our tests, it told rightly whether a magnet has a net moment or is an antiferromagnet in 124 of 135, missed measured ordered moments by 0.4 μB on average, and gave an order to 9 of 22 that really have none. Its competing phases and elements may have used any of our builds. Put on one zero, their energies agreed within 0.13 meV per atom in nine of ten, but about one magnetic run in fifty ended in another state."}, "notes": ["The moments are spins alone, and a site's is that within a sphere whose radius is about 0.4 of its atom's shortest bond.", "A label such as Cu1 counts that element's sites, in the structure's order."], "caution": "Some of these results are doubtful; see the notes after them.", "structure": {"cell": {"a": 15.305, "b": 8.51, "c": 4.595, "beta": 90.81}, "sites": [["Cu", "2a", 0, 0, 0], ["Cu", "4c", 0.1674, 0.4926, 0.4935], ["Nb", "2a", 0, 0.6303, 0], ["Nb", "2b", 0, 0.2943, 0.5], ["Nb", "4c", 0.1476, 0.8462, 0.5092], ["Nb", "4c", 0.1845, 0.1816, 0.001], ["O", "4c", 0.0458, 0.4877, 0.7434], ["O", "4c", 0.0535, 0.8288, 0.7701], ["O", "4c", 0.0582, 0.1653, 0.7745], ["O", "4c", 0.1073, 0.6657, 0.2662], ["O", "4c", 0.1108, 0.3198, 0.2695], ["O", "4c", 0.1192, 0.0035, 0.2544], ["O", "4c", 0.2113, 0.0009, 0.7665], ["O", "4c", 0.2196, 0.6691, 0.734], ["O", "4c", 0.2266, 0.3305, 0.7352]], "relaxed_in": "r²SCAN", "starting_structure": "a calculated one from the Alexandria database"}, "values": {"magnetic_order": "ferromagnetic", "kind_of_order_is_decided_in_this_method": false, "net_moment_μB_per_formula_unit": 1.0, "magnetisation_T": 0.12, "site_moments_μB": {"Cu1": 0.69, "Cu2": 0.69, "O9": 0.06, "O8": 0.06, "O2": 0.06, "O3": 0.07, "O4": 0.08, "O5": 0.08}, "list_of_orders_from_another_structure_or_filling": [{"order": "parallel spins with another filling of the orbitals", "energy_meV_per_magnetic_atom": -14.4}, {"order": "spins opposed in none of the Cu–Cu pairs at 4.59 Å, 1/3 at 5.00 Å and 1/3 at 5.48 Å", "energy_meV_per_magnetic_atom": -7.9}, {"order": "spins opposed in all of the Cu–Cu pairs at 4.59 Å, all at 5.00 Å and none at 5.48 Å", "energy_meV_per_magnetic_atom": -2.1}, {"order": "parallel spins", "energy_meV_per_magnetic_atom": 0}]}, "ground_state": {"method": "r²SCAN", "program": "dft", "energy_above_hull_meV_per_atom": 32}, "notes_on_the_results": {"notes": ["Opposed spins lay about as low or lower in the rougher runs, and that order may not have been relaxed in the structure by which parallel spins then gained, so the kind of order isn't decided.", "By their coarse meshes of k-points, the list's energies can be several meV off.", "The runs in the list of orders had another structure, spin state or filling of the orbitals than the ground state, so their energies don't measure the coupling of its spins.", "The crystal's relaxation began in space group P321 with 27 atoms in the primitive cell, and didn't keep that symmetry.", "Another structure of this formula, a measured one (COD 1006090) in space group P2_1/c, lies 30 meV per atom below the crystal.", "This is the lowest state found from 21 collinear starts. The list's distances and energies, per Cu, are from rougher runs with fewer k-points, on the structure to which parallel spins first relaxed. With the two compared states relaxed and with the full k-points, the best other state lies 1.4 meV per Cu higher. The list leaves out further states, from +18.2 up. In the list, the states at −14.4, −7.9 and 0 are metals.", "Parallel spins gain 142 meV per Cu on leaving the crystal's symmetry, under which the electrons share a degenerate level's orbitals equally. That comes from filling some of those orbitals rather than others, together with the distortion, and mostly from the filling if the atoms hardly move.", "Without a U, the gap in r²SCAN of a compound with moments on an open d shell can be several times too narrow."]}}